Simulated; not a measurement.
{"formula": "Hf10NbAlSb4", "space_group": "I422", "property": "optical response and colour of a metal", "method": {"name": "r²SCAN", "program": "dft", "known_error": "In our tests on 21 metals, its reflectance near 633 nm missed the measured one by 4 percentage points in the median, but by 19 to 28 in copper, TiN and AuAl₂, and in an earlier test by 38 in VN."}, "notes": ["The spectrum is that of independent particles, without local fields or spin–orbit coupling. The free electrons' damping isn't calculated, but taken as 0.1 eV. The transitions between bands are smeared by 0.1 eV, and their lifetimes, which would smooth peaks and dips, are left out.", "A reflectance is a flat surface's at normal incidence, and the colour is that of its mirror reflection in daylight. They and ε are means over polarisations. The film is free-standing and has that mean ε, and the sunlight is AM1.5G. The sphere is far smaller than the wavelength, and a value for a range is a mean over photon energy.", "The lowest plasmon is taken as the first energy at which ε₁ rises through zero with an ε₂ under 2, or under 5 if that zero is sharp. The strongest peak of energy loss can lie far higher. Over 8 eV ε₁ often grazes zero, so the plasmon can be many eV wide, and another zero could have counted. Its energy hasn't been tested against measurement."], "structure": {"cell": {"a": 11.037, "c": 5.581}, "sites": [["Hf", "4c", 0, 0.5, 0], ["Hf", "16k", 0.0759, 0.2149, 0.244], ["Nb", "2a", 0, 0, 0], ["Al", "2b", 0, 0, 0.5], ["Sb", "8j", 0.1634, 0.6634, 0.25]], "relaxed_in": "r²SCAN", "starting_structure": "a calculated one, made by putting other elements into a structure from the Materials Project or the Crystallography Open Database and relaxing it with the learned potential PET-OMat"}, "values": {"unscreened_plasma_energy_of_free_electrons_eV": 2.49, "least_unscreened_plasma_energy_over_polarisations_eV": 1.96, "polarisation_of_plasmon_and_onset": "along c", "lowest_plasmon_eV": 18.18, "interband_onset_eV": null, "reflectance_percent": {"450 nm": 48, "550 nm": 50, "633 nm": 53, "650 nm": 54}, "permittivity_at_633_nm": {"ε1": 1.7, "ε2": 21}, "interband_ε2": {"0.5 eV": 76, "0.75 eV": 39, "1 eV": 32, "1.25 eV": 28, "1.5 eV": 22, "2 eV": 20, "3 eV": 14, "5 eV": 9.6}, "colour_CIELAB": {"L*": 76, "a*": 1, "b*": 3, "C*": 3}, "sunlight_absorbed_by_an_opaque_piece_percent": 45, "daylight_through_a_10_nm_film_percent": 25, "width_of_hyperbolic_range_eV": 0.0, "absorption_of_a_small_sphere_in_water_um2_per_um3": {"400 to 700 nm": 15, "700 to 1350 nm": 5.3}, "mean_interband_ε2_from_800_to_2500_nm": 36}, "ground_state": {"method": "r²SCAN", "program": "dft", "energy_above_hull_meV_per_atom": 50, "magnetic_order": "none"}, "notes_on_the_results": {"notes": ["The free electrons' plasma energy is 2.49 eV (2.0 across c and 3.3 along c). The plasmon is given for light polarised along c, where the crystal conducts best. That polarisation's ε₁ first rises through zero at 2.10 eV, but with an ε₂ of 17 that is too damped to count as a plasmon. The lowest zero that is sharp, or has little loss, is the plasmon at 18.18 eV.", "For light polarised along c, the ε₂ of the transitions between bands is already over 1 at 0.3 eV, the lowest energy that is looked at, so no onset is given. A clear window, in which it stays under 1 just above the plasmon, is looked for only where the plasmon lies under 5 eV.", "At 633 nm, by axis, ε is 3.5 + 22i across c and −1.7 + 18i along c.", "The absorption of a small sphere of it in water has no strong, clear peak between 0.5 and 5 eV, but rises to 51 μm² per μm³ by 5 eV. The sphere's plasmon needs ε₁ near −3.5 and a small ε₂.", "From 0.97 eV to 2.10 eV, ε₁ is negative for one polarisation and positive for another, and that is the widest of several such stretches. But to count as hyperbolic it has to be larger in size than ε₂ in both, and no such range is 0.05 eV wide. Within that stretch it comes nearest at 1.49 eV, where ε is 4.2 + 22i across c and −4.8 + 24i along c."]}, "run_times": {"this_property": ["r²SCAN single point with independent-particle optics (16 atoms, 180 k-points, 90-point k-mesh for the optics, 323 bands, k·p interpolation between the k-points): 7.0 min on 4 vCPUs (Intel Xeon)."]}}